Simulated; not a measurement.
{"material": "amorphous Ni₈₀Al₂₀", "nominal_atomic_percent": {"Al": 20.0, "Ni": 80.0}, "how_its_cells_were_made": "The learned potential PET-MAD-S 1.6 cooled 6 melts of about 100 atoms (starting temperature 1700 to 1900 K) at 20 to 190 K/ps, with its pressure corrected to DFT's, to 45% of their starting temperature, and then to 300 K in a few ps. VASP, in r²SCAN at one k-point, with collinear spin from a ferromagnetic start, then relaxed each glass's atoms and volume at 0 K. So fast a quench leaves more disorder than a real glass has, and the composition may really crystallise or unmix.", "cell": "Number 2 of 4. One cell's values scatter about the glass's.", "atoms_in_the_cell": {"Al": 20, "Ni": 80}, "structure": {"method": "A learned potential's quench, relaxed in r²SCAN by VASP.", "cubic_cell_side_angstrom": 10.38, "positions_angstrom": {"Al": [[9.52, 1.74, 9.47], [9.73, 8.01, 2.69], [6.58, 3.09, 7.42], [9.43, 3.92, 4.36], [8.06, 5.09, 0.91], [0.13, 7.89, 5.41], [1.87, 2.12, 9.49], [10.14, 0.14, 1.59], [5.18, 3.3, 3.45], [2.02, 6.58, 10.11], [7.06, 9.16, 7.14], [9.98, 5.57, 8.14], [6.0, 1.97, 10.27], [7.06, 7.79, 1.86], [2.19, 6.69, 2.46], [3.11, 0.15, 3.68], [2.73, 8.82, 6.16], [4.13, 3.83, 8.48], [7.42, 0.21, 4.6], [2.91, 4.82, 6.33]], "Ni": [[4.5, 1.56, 8.27], [4.54, 8.11, 10.07], [7.18, 2.54, 5.02], [6.09, 5.54, 2.63], [9.85, 10.04, 3.98], [8.86, 6.03, 5.57], [4.37, 7.19, 6.13], [1.78, 4.58, 1.08], [3.73, 6.43, 8.3], [6.16, 4.66, 9.21], [5.56, 9.5, 3.06], [1.31, 0.27, 5.48], [3.76, 8.11, 3.9], [7.62, 5.47, 7.48], [8.82, 3.66, 6.56], [8.33, 2.73, 0.87], [1.22, 8.56, 0.99], [7.94, 0.4, 0.3], [8.23, 1.38, 7.41], [3.75, 0.65, 6.08], [5.33, 5.21, 6.92], [8.28, 6.06, 3.23], [5.31, 9.25, 5.42], [2.56, 2.53, 7.15], [5.96, 7.32, 4.01], [5.2, 1.16, 4.29], [6.14, 6.42, 0.26], [2.22, 6.69, 4.97], [0.12, 7.74, 9.24], [8.31, 6.6, 9.53], [7.05, 8.58, 9.75], [6.77, 7.09, 6.1], [2.1, 0.63, 1.3], [6.02, 0.9, 6.54], [0.92, 1.53, 3.46], [0.75, 10.26, 9.69], [2.46, 0.25, 7.95], [1.56, 6.87, 7.41], [0.29, 3.3, 7.89], [4.55, 7.11, 1.89], [5.86, 3.88, 1.08], [3.45, 9.12, 1.68], [8.92, 9.77, 8.69], [4.03, 5.33, 0.01], [4.77, 3.1, 5.92], [4.36, 5.42, 4.48], [2.5, 8.55, 8.95], [10.25, 4.19, 10.15], [9.44, 1.59, 5.34], [0.27, 1.05, 7.48], [1.49, 8.82, 3.53], [5.99, 7.11, 8.31], [8.14, 8.27, 4.56], [3.77, 0.13, 10.02], [9.18, 9.83, 6.23], [8.29, 3.75, 8.99], [1.96, 4.63, 8.79], [5.77, 9.91, 0.8], [6.76, 4.89, 4.97], [2.64, 2.7, 2.35], [0.23, 6.07, 3.73], [0.91, 2.85, 5.58], [2.97, 2.37, 4.63], [6.41, 0.27, 8.83], [0.59, 5.12, 6.0], [4.61, 9.26, 7.84], [4.41, 1.16, 1.9], [7.98, 9.82, 2.44], [8.97, 1.8, 3.01], [7.56, 3.72, 2.9], [0.46, 2.37, 1.17], [1.96, 4.44, 3.84], [3.75, 2.88, 0.29], [10.29, 6.39, 0.99], [3.8, 4.78, 2.23], [9.11, 8.61, 0.5], [0.68, 9.11, 7.44], [8.94, 7.66, 7.32], [9.96, 4.27, 2.17], [6.7, 1.5, 2.32]]}}, "density": {"method": "The volume that VASP's r²SCAN gave after the learned potential's quench.", "known_error": "Against 31 measured amorphous metals it was 3% high on average, and its root-mean-square error in a change was 9%.", "g_per_cm3": 7.77}}